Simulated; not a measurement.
{"formula": "BeO", "space_group": "F-43m", "property": "lattice thermal conductivity", "of": {"temperature_K": 600}, "method": {"name": "the phonons' Boltzmann equation with three-phonon, four-phonon and isotope scattering, and wave-like tunnelling between branches, on forces from r²SCAN", "program": "The DFT code, phono3py 4.13 and FourPhonon 1.3, with our own scripts for the force constants", "known_error": "In our test of r²SCAN near 300 K on 44 crystals that are bonded in three dimensions, it lay typically 13% above single crystals' measured values and 50% above polycrystals', and one in ten was off by a factor of 2."}, "notes": ["The conductivity is a mean over directions, for the perfect lattice as it is at 0 K, whether or not that survives to this temperature.", "The force constants were fitted to the forces in 76 randomly displaced supercells, with Born charges found by perturbation theory with r²SCAN.", "The strongest bonds set the cubic forces' share, which says little of a loosely held atom.", "The carriers' medians are weighted by the heat that each mode carries, and that of the free path needn't be the product of the other two. These medians follow whichever modes still carry the heat, so more scattering can raise them.", "Branches are counted from the lowest at each wavevector.", "The phonons' mesh has 9,261 wavevectors, and a listed mode's share of the heat is that of all its equivalent wavevectors together. The modes nearest Γ also stand for the longer waves that the mesh misses, so their shares, and those of the lowest frequencies, depend on the mesh.", "The grains' walls are taken to scatter every phonon.", "Wavevectors q are in the reciprocal axes of the conventional cell.", "The remaining notes are on the crystal's structure and ground state.", "The gap in r²SCAN is typically 20 to 30% too narrow, by our tests."], "caution": "The crystal's structure or ground state is in some doubt; see the notes after the results.", "structure": {"cell": {"a": 3.796}, "sites": [["Be", "4a", 0, 0, 0], ["O", "4c", 0.25, 0.25, 0.25]], "relaxed_in": "r²SCAN", "starting_structure": "a calculated one from the Alexandria database"}, "values": {"conductivity_W_per_m_K": 170, "isotopically_pure_conductivity_W_per_m_K": 180, "conductivity_in_100_nm_grains_W_per_m_K": 120, "frequency_below_which_heat_is_carried_in_100_nm_grains_cm-1": {"50%": 429, "90%": 596}, "percent_of_heat_by_the_lowest_three_branches_in_100_nm_grains": 97, "lattice_thermal_diffusivity_mm2_per_s": 35, "isochoric_heat_capacity_MJ_per_m3_K": 4.96, "heat_carriers": {"median_free_path_nm": 34, "median_speed_km_per_s": 6.9, "median_lifetime_ps": 4.6, "percent_of_heat_capacity_that_carries_half_the_heat": 15}, "frequency_below_which_heat_is_carried_cm-1": {"50%": 408, "90%": 584}, "percent_of_heat_by_frequency_cm-1": {"0 to 100": 6, "100 to 200": 10, "200 to 300": 11, "300 to 400": 20, "400 to 500": 27, "500 to 600": 18, "600 to 700": 5, "over 700": 2}, "percent_of_heat_by_branch": {"1": 36, "2": 37, "3": 25, "4": 0, "5": 0, "6": 2}, "modes_that_carry_the_most_heat": [{"branch": 3, "at": "q = (2/21, 0, 0)", "equivalent_wavevectors": 6, "frequency_cm-1": 95, "speed_km_per_s": 11, "lifetime_ps": 65, "percent_of_heat": 1.6}, {"branch": 3, "at": "q = (1/21, 1/21, 1/21)", "equivalent_wavevectors": 8, "frequency_cm-1": 96, "speed_km_per_s": 13, "lifetime_ps": 21, "percent_of_heat": 1.0}, {"branch": 1, "at": "q = (1/7, 1/21, 1/21)", "equivalent_wavevectors": 24, "frequency_cm-1": 102, "speed_km_per_s": 7.8, "lifetime_ps": 22, "percent_of_heat": 0.8}, {"branch": 1, "at": "q = (2/21, 2/21, 0)", "equivalent_wavevectors": 12, "frequency_cm-1": 73, "speed_km_per_s": 6.0, "lifetime_ps": 68, "percent_of_heat": 0.8}, {"branch": 1, "at": "q = (1/21, 1/21, 1/21)", "equivalent_wavevectors": 8, "frequency_cm-1": 50, "speed_km_per_s": 6.9, "lifetime_ps": 62, "percent_of_heat": 0.8}, {"branch": 2, "at": "q = (1/21, 1/21, 1/21)", "equivalent_wavevectors": 8, "frequency_cm-1": 50, "speed_km_per_s": 6.9, "lifetime_ps": 62, "percent_of_heat": 0.8}, {"branch": 3, "at": "q = (2/21, 2/21, 0)", "equivalent_wavevectors": 12, "frequency_cm-1": 148, "speed_km_per_s": 12, "lifetime_ps": 16, "percent_of_heat": 0.7}, {"branch": 3, "at": "q = (1/7, 1/21, 1/21)", "equivalent_wavevectors": 24, "frequency_cm-1": 170, "speed_km_per_s": 12, "lifetime_ps": 8.2, "percent_of_heat": 0.7}], "heat_capacity_weighted_anharmonic_linewidth_percent_of_frequency": 0.67, "cubic_forces_at_classical_thermal_displacements_percent_of_harmonic": 17, "four_phonon_percent_of_heat_carrying_phonons_scattering": 15, "tunnelling_percent_of_conductivity": 0}, "ground_state": {"method": "r²SCAN", "program": "dft", "energy_above_hull_meV_per_atom": 7, "magnetic_order": "none"}, "notes_on_the_results": {"notes": ["The conductivity would be 31% higher without four-phonon scattering, and 11% lower in the relaxation-time approximation. The rise without four-phonon scattering is more than those collisions' share suggests, partly since it rests on modes with little other scattering, which are sampled coarsely.", "Our own correction for the longest sound waves, which phono3py's mesh samples poorly, gives 3% of the conductivity.", "By the fitted force constants, the lowest optical mode at Γ is 725 cm⁻¹, with 64% of its kinetic energy on Be and 36% on O; and the lowest mode of the waves that double the cell, at L, is 335 cm⁻¹, moving the atoms mostly across the wavevector, with 67% of its kinetic energy on O and 33% on Be.", "A separate calculation of its harmonic spectrum, by frozen waves, found no imaginary mode at its own wavevectors.", "The remaining notes are on the crystal's structure and ground state.", "The crystal lies 7 meV per atom above another structure of this formula, a measured one (COD 9008861) in space group P6_3mc."]}, "run_times": {"this_property": ["Drawing of randomly displaced supercells: 1 s on 4 vCPUs (Intel Xeon).", "r²SCAN single point, 80 runs: from 4 s (18 atoms, 18 k-points) to 14 s (32 atoms, 18 k-points) on 4 vCPUs (AMD EPYC), summing to 11 min.", "r²SCAN DFPT permittivity and Born charges with their ground state (2 atoms, 9×9×9 k-mesh, further k-points of its own for the field's response): 6 s on 4 vCPUs (AMD EPYC).", "phono3py and FourPhonon, phonon Boltzmann transport with three-phonon scattering and randomly sampled four-phonon processes, after a fit of force constants to given forces (2 atoms, 9,261 three-phonon q-points): 1.7 min on 16 vCPUs (AMD EPYC).", "Together these used 72 vCPU-minutes."]}}